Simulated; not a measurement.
{"compound": "Cr(C6H6FN)(CO)3", "formula": "C9H6CrFNO3", "g_per_mol": 247.1, "ligands_with_charges_guessed_from_their_bond_lengths": {"C6H6FN": "Nc1ccc(F)cc1, bound by 6 C", "CO": "[C-]#[O+], bound by 1 C"}, "crystal": "The start is a measured structure (at 298 K, Zeller et al., 2003, doi:10.1107/S1600536803021469; COD 2202814). As it's used here, it's in Pnma and is made of molecules, with 4 C9H6CrFNO3 in a primitive cell.", "method": "Plane-wave PAW DFT in VASP 6.6.1, at 520 eV, without spin–orbit coupling. rev-vdW-DF2 relaxed the crystal, with its cell and in its starting symmetry unless a mode at Γ proved clearly unstable, and the free molecule. r²SCAN-D4, r²SCAN+rVV10 and, in all but the dearest crystals, PBE0-D4 are single points on those structures. The compound is taken to stay this crystal and to evaporate whole: melting, other crystal forms, the loss of a ligand and decomposition weren't calculated, so a value doesn't show that it can be sublimed. Each molecule is in a cube that keeps it over 9 Å from its images, with a dipole correction. The crystal's k-mesh is 2×2×2 for its energies, in a primitive cell of 8.2×8.7×12.6 Å. PBE0's exact exchange is cut off at 7 Å in both phases. No larger or smaller molecule was tried in the vapour. Every method shares rev-vdW-DF2's harmonic vibrations. The crystal has no thermal expansion or disorder, which overstates the entropy of sublimation and the pressure. The gas is ideal, with one conformer and any mirror image. Above its melting point the real pressure is the liquid's, which is lower. The vibrations come from finite differences, of 0.007 Å in the gas and 0.007 Å in the crystal, in a cell of 168 atoms at one k-point, with Phonopy and no dipole–dipole correction. Imaginary modes count as real, and none as under 8 cm⁻¹. By our own approximation, each group that can turn has a weak further spring, so that its entropy tends to a free rotor's and doesn't grow without limit.", "known_errors": ["In a check against measurements, rev-vdW-DF2 met our marks for enthalpies and temperatures, but missed our mark for changes between like compounds. They're mostly halides, carbonyls, cyclopentadienyls and β-diketonates, with no amide or alkoxide. Some vibrations, single points and gases' shapes were redone after its first scores.", "On 69 measured crystals the enthalpy's mean error was 13% in rev-vdW-DF2, 13% in r²SCAN-D4, 19% in r²SCAN+rVV10 and 11% in PBE0-D4, with biases of +8%, +3%, +17% and +3%. Part of that is the measurements', as two of one compound differ by 13% on average, in the 39 that have several. In rev-vdW-DF2 the change between 92 like pairs was off by 14 kJ/mol (81% of its mean size), with the right sign in 40 of the 53 changes of 10 kJ/mol or more.", "On 29, the kelvins at which a measured pressure is reached were off by 8%, 12%, 8% and 12%, in that order of methods, and the pressures by a mean 1.0, 1.6, 1.0 and 1.7 powers of ten. For the 16 metal-organics, hypothetical packings included, log10 of the calculated pressure over the measured one averaged +1.2, +1.9, +0.1 and +2.4, and 9 M(acac)3's entropies of sublimation were 12 to 20% too high, which r²SCAN+rVV10's high enthalpies offset.", "Hypothetical packings were off by 24% in 25 enthalpies and 15% in 6 temperatures, in rev-vdW-DF2. The worst temperature, ZrBr4's, was off by -44%.", "A second DFT program, our DFT code, repeated 44 early crystals' static energies on the same structures. It differed by a mean 1.5% in r²SCAN+rVV10, but was always lower in rev-vdW-DF2: by 4 to 7% for compounds with carbon, and by up to 18% for halides.", "In small crystals, 680 eV (six tested) or finer grids (five) moved the static energies by 0.6% at most. Another 3 Å on the least vacuum and the mesh's least repeat (eleven) moved them by up to 0.3%, or 2% in SbI3. A larger cell for the vibrations moved six crystals' entropies by up to 1.6%, and their lowest optical modes by up to 7%, but in 39 whose first cell had forces of over 0.04 eV/Å it moved the entropy by up to 6%, and in 17 of those a low mode by 10 to 58%. ", "For a random 30 early molecules of over 35 atoms, a longer search of the gas's shapes, from another seed, gained at most 0.6 kJ/mol (0.3% of the static energy). "], "spin": {"net_unpaired_electrons": "0", "about": "No other spin of the crystal's own molecule was calculated."}, "sublimation": [{"change": "Cr(C6H6FN)(CO)3, crystal → Cr(C6H6FN)(CO)3, gas", "static_energy_kJ_per_mol": {"rev-vdW-DF2": 126.0, "r²SCAN-D4": 127.3, "r²SCAN+rVV10": 138.7, "PBE0-D4": 119.6, "range": "19.1 kJ/mol, 15% of their mean size"}, "enthalpy_at_298_K_kJ_per_mol": {"rev-vdW-DF2": 119.4, "r²SCAN-D4": 120.7, "r²SCAN+rVV10": 132.1, "PBE0-D4": 113.0, "range": "19.1 kJ/mol, 16% of their mean size"}, "entropy_at_298_K_and_1_bar_J_per_mol_K": 226, "zero_point_change_kJ_per_mol": -5.2}], "vapour_pressure_over_the_crystal": {"°C": [25, 100, 150, 200], "log10_Pa": {"r²SCAN-D4": [-4.3, 1.9, 3.4], "r²SCAN+rVV10": [-6.3, -1.7, 0.5, 2.2], "PBE0-D4": [-3.0, 1.0, 2.8, 4.3]}, "K_at_which_it_is_133_Pa_(1_Torr)": {"rev-vdW-DF2": 425, "r²SCAN-D4": 430, "r²SCAN+rVV10": 472, "PBE0-D4": 402, "range": "70 K, 16% of their mean size"}}, "parts_of_the_first_static_energy_kJ_per_mol": {"parting_the_rigid_molecules_in_rev-vdW-DF2": 134.5, "their_relaxing_in_the_gas_in_rev-vdW-DF2": -8.5, "the_D4_term_of_r²SCAN-D4": 53.6, "the_D4_term_of_PBE0-D4": 91.9}, "in_rev-vdW-DF2": {"mean_bonds_Å": {"measured": {"Cr–C": 2.108}, "relaxed_crystal": {"Cr–C": 2.11}, "gas": {"Cr–C": 2.094}}, "crystal": {"density_g_per_cm3": 1.822, "short_contacts_between_molecules_Å": {"O···H": 2.15, "F···H": 2.49, "O···C": 3.1, "Cr···F": 3.96}, "lowest_optical_modes_at_Γ_cm-1": "30 38 50 50 51 55 56 59 60 62 63 65", "space_group": "Pnma", "hall_symbol": "-P 2ac 2n", "cell_Å_and_degrees": [12.6, 8.722, 8.197, 90.0, 90.0, 90.0], "fractional_sites": "Cr 0.6023 0.7500 0.9481; F 0.8523 0.7500 0.8455; O 0.5578 0.5288 0.6784; O 0.3718 0.7500 0.0431; N 0.5793 0.7500 0.3748; C 0.5757 0.6122 0.7888; C 0.4618 0.7500 0.0057; C 0.7387 0.6096 0.0261; C 0.6663 0.6098 0.1578; C 0.7779 0.7500 0.9675; C 0.6370 0.7500 0.2360; H 0.5431 0.6511 0.4103; H 0.7638 0.5014 0.9717; H 0.6357 0.5010 0.2033"}, "gas": {"Cr(C6H6FN)(CO)3": {"search": "The learned potential OrbMol-v2 relaxed 32 shaken starts, with any groups turned, and no other isomer tried. DFT relaxed the shape that it has in the crystal's start, and the potential's lowest. They ended within 0.3 kJ/mol. One ring was then turned halfway to its next atom and it was relaxed again, which gained under 0.3 kJ/mol, if anything.", "ligand_atoms_at_bonding_distance": "Cr has 9 C", "dipole_D": 6.47, "symmetry_within_0.3_Å": {"symmetry_number": 1}, "lowest_modes_cm-1": "8i 79 80 86 90 111 151 216 275 320 353 369", "structure_Å": "Cr -0.011 0.268 0.101; F 2.010 -0.705 -2.253; O -0.584 2.750 -1.484; O 2.249 1.804 1.341; O -1.875 1.174 2.274; N -2.016 -2.227 1.275; C -0.366 1.783 -0.861; C 1.363 1.205 0.863; C -1.135 0.852 1.424; C -0.321 -0.863 -1.747; C 1.364 -1.426 -0.066; C -1.349 -1.244 -0.847; C 0.339 -1.809 0.837; C 1.024 -1.018 -1.368; C -1.025 -1.775 0.433; H -2.956 -1.882 1.100; H -1.788 -2.272 2.264; H -0.561 -0.460 -2.731; H 2.412 -1.453 0.233; H -2.393 -1.130 -1.140; H 0.600 -2.131 1.845"}}}, "doubts": ["Some of these results are doubtful; see the notes after them."], "notes_on_the_results": {"doubts": ["Free Cr(C6H6FN)(CO)3 has 1 mode under 15 cm⁻¹ in size. Unless it's only a group's turning, such a mode swings too far in the harmonic model, and each may overstate the pressure two to four times."]}, "run_times": ["r²SCAN single point on a molecule, to choose its spin, in VASP (21 atoms): 82 s on 16 vCPUs (AMD EPYC).", "rev-vdW-DF2 relaxation of a crystal and its cell in VASP (84 atoms): 1,031 s on 16 vCPUs (AMD EPYC).", "rev-vdW-DF2 force constants of a crystal by finite differences in VASP, 2 runs (168 atoms): 4,582 to 4,723 s each on 16 vCPUs (Intel Xeon).", "phonons and free energies from the force constants, in Phonopy (84 atoms): 3 s on 4 vCPUs (AMD EPYC).", "single points on a crystal, up to r²SCAN+rVV10, in VASP (84 atoms): 338 s on 16 vCPUs (AMD EPYC).", "single points on a crystal, up to PBE0, in VASP (84 atoms): 2,626 s on 16 vCPUs (AMD EPYC).", "rev-vdW-DF2 single point on a molecule in its crystal's shape, in VASP (21 atoms): 235 s on 16 vCPUs (AMD EPYC).", "a search of a molecule's shapes, with the learned potential OrbMol-v2 (21 atoms): 58 s on 8 vCPUs (Intel Xeon).", "rev-vdW-DF2 relaxation of a molecule in VASP, 3 runs (21 atoms): 1,109 to 1,804 s each on 16 vCPUs (AMD EPYC, Intel Xeon).", "rev-vdW-DF2 force constants of a molecule by finite differences in VASP, 2 runs (21 atoms): 1,503 to 3,822 s each on 16 vCPUs (AMD EPYC).", "single points on a molecule, up to r²SCAN+rVV10, in VASP (21 atoms): 613 s on 16 vCPUs (Intel Xeon).", "single points on a molecule, up to PBE0, in VASP (21 atoms): 216 s on 16 vCPUs (AMD EPYC)."]}